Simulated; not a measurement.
{"formula": "K2Bi2SnS6", "space_group": "C2/m", "property": "effective masses", "method": {"name": "r²SCAN+rVV10 without spin–orbit coupling or phonons, as the bare bands' conductivity masses, averaged over each edge's carriers at 300 K", "program": "The DFT code and BoltzTraP2 26.3.1", "known_error": "Without spin–orbit coupling, masses in compounds of Tl, Pb, Bi, Po or At can be far off, and in our tests on two lead chalcogenides were about four times the measured ones or more."}, "notes": ["A carrier's mass is the harmonic mean over directions.", "The distance to the next band is the least at one k-point, among the states within 0.1 eV of the edge.", "Spin–orbit coupling on its heavy atoms can change the masses markedly.", "Coordinates of k are in the reciprocal axes of the conventional cell.", "The remaining notes are on the crystal's structure and ground state.", "With spin–orbit coupling a gap in r²SCAN+rVV10 is usually too narrow, so it needn't be nearer the real one than the gap without."], "caution": "The crystal's structure or ground state is in some doubt; see the notes after the results.", "structure": {"cell": {"a": 6.916, "b": 11.818, "c": 7.842, "beta": 107.89}, "sites": [["K", "4g", 0, 0.1747, 0], ["Bi", "4h", 0, 0.3318, 0.5], ["Sn", "2c", 0, 0, 0.5], ["S", "4i", 0.2287, 0, 0.299], ["S", "8j", 0.2257, 0.1547, 0.7033]], "relaxed_in": "r²SCAN+rVV10", "starting_structure": "a calculated one from the Alexandria database"}, "values": {"electron_mass_mₑ": 0.82, "electron_masses_by_direction_mₑ": {"at 2° from a": 0.58, "along b": 0.62, "at 2° from the normal to the ab plane": 3.3}, "electron_density_of_states_mass_mₑ": 1.5, "effective_density_of_conduction_states_at_300_K_per_cm3": 4.6e+19, "conduction_bottom_at": "near k = (0.65, 0, −0.56)", "distance_to_the_next_conduction_band_eV": 1.19, "hole_mass_mₑ": 0.77, "hole_masses_by_direction_mₑ": {"along b": 0.41, "along a": 0.78, "normal to the ab plane": 6.5}, "hole_density_of_states_mass_mₑ": 2.2, "effective_density_of_valence_states_at_300_K_per_cm3": 8.1e+19, "valence_top_at": "zone-boundary point k = (0.5, 0.5, 0)", "distance_to_the_next_valence_band_eV": 0.57}, "ground_state": {"method": "r²SCAN+rVV10", "program": "dft", "energy_above_hull_meV_per_atom": 14, "magnetic_order": "none"}, "notes_on_the_results": {"notes": ["The remaining notes are on the crystal's structure and ground state.", "Spin–orbit coupling narrows the gap in r²SCAN+rVV10 little, if at all. In our tests on such compounds of Pb, Bi or Po, that gap was typically 20 to 30% narrower than HSE06's, which may itself be too wide."]}, "run_times": {"this_property": ["r²SCAN+rVV10 single point with band energies, 6 runs (11 atoms, 32 k-points): from 6 s (bands at 105 k-points) to 16 s (bands at 320 k-points) on 16 vCPUs (AMD EPYC), summing to 66 s.", "r²SCAN+rVV10 single point with band energies (11 atoms, 32 k-points, bands at 1 k-point): 9 s on 4 vCPUs (Intel Xeon).", "BoltzTraP2, band interpolation and Boltzmann transport (11 atoms, 4 bands, 672 irreducible k-points): 25 s on 4 vCPUs (Intel Xeon).", "Together these used 20 vCPU-minutes."]}}